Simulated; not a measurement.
{"formula": "Ca3WO6", "space_group": "P2_1/c", "property": "point defect", "of": {"defect": "Cr on W's site"}, "method": {"name": "r²SCAN supercell at one k-point, searched from several starting structures in PBEsol, corrected for its size, and set against HSE06's band edges", "program": "VASP 6.6.1, with our DFT code for the band edges and the permittivity, and pydefect 0.10.1 for the correction", "known_error": "Twenty-nine levels of Ti to Cu, nearly all in tetrahedral semiconductors, were 0.2 eV from measured ones on average, but both in gaps of over 3.5 eV were 0.8 too high; formation energies were 0.5 eV off for Schottky and Frenkel pairs, nearly all in halides, and a like calculation of neutral oxygen vacancies was 0.8 eV off."}, "notes": ["Charges from +2 to −4 were calculated, in a supercell of 80 atoms whose images lie 11.1 Å apart. There, at one mean-value k-point, away from Γ, VASP relaxed 52 defect structures with PBEsol, and then, with r²SCAN, the best at each charge that the defect held. A relaxation stops, often at its first step in the second functional, once it is predicted to gain under 4 meV more in the first or 8 meV in the second, and that gain is counted. One that runs out of steps may have up to 50 meV left. The size correction (after Kumagai and Oba) uses a static permittivity of 19 to 33 by axis.", "The band edges are HSE06's, by our DFT code, 4.7 eV apart. Aligned by the mean electrostatic potential, HSE06's valence-band top lies 0.73 eV below r²SCAN's, and its conduction-band bottom 0.42 eV above r²SCAN's, whose gap is 3.53 eV with the supercell's settings. These values leave out spin–orbit coupling, which narrows the ground state's gap by 0.07 eV. Unless it is said below, a deep level stays put while those edges move, so its depth changes by that edge's shift.", "An electron that might trap itself beside it wasn't sought. This Cr has no valence electron left to give once the defect's charge is 0, so at +2 the further holes are on the host's atoms. Only the nearest neighbours are listed, so longer bonds may be left out.", "The remaining notes are on the crystal's structure and ground state.", "A real form can lie above another if it is made at high pressure or temperature. DFT can also misrank two forms, as r²SCAN puts rutile above anatase, and hcp Co above bcc.", "In a wide-gap oxide of Ti, V, Nb, Ta, Mo or W, the gap in r²SCAN is typically 0 to 15% below the measured edge of absorption, by our tests."], "caution": "Some of these results are doubtful; see the notes after them.", "values": {"stable_charges": null, "transition_levels": null}, "structure": {"cell": {"a": 5.527, "b": 5.814, "c": 9.693, "beta": 124.47}, "sites": [["Ca", "2a", 0, 0, 0], ["Ca", "4e", 0.2265, 0.0586, 0.7431], ["W", "2d", 0.5, 0, 0.5], ["O", "4e", 0.1658, 0.1755, 0.4496], ["O", "4e", 0.2609, 0.7251, 0.4279], ["O", "4e", 0.3912, 0.0545, 0.2753]], "relaxed_in": "r²SCAN", "starting_structure": "a measured one from the Crystallography Open Database"}, "ground_state": {"method": "r²SCAN", "program": "our DFT code", "energy_above_hull_meV_per_atom": 8, "magnetic_order": "none"}, "notes_on_the_results": {"notes": ["The defect's levels aren't settled, since at a charge of −4 a run didn't finish or didn't settle.", "The study goes on without counting those runs of the defect, so none of the numbers below is settled. That leaves no calculated state at a charge of −4, though one there may be stable. It may lie far lower, so any formation energy below may be far too high, and any charge beyond those that were calculated is a guess. As the Fermi level rises through the gap, the defect's charge goes from +2 to 0, then −1, then −2, then −3. (+2/0) lies 1.29 eV above the valence-band top and 3.39 eV below the conduction-band bottom. It takes more than one electron at once, but there the charge +1 lies 0.09 eV higher, so near that a negative U isn't shown. (0/−1) lies 2.05 eV above the valence-band top and 2.63 eV below the conduction-band bottom. (−1/−2) lies 2.75 eV above the valence-band top and 1.93 eV below the conduction-band bottom. (−2/−3) lies 3.79 eV above the valence-band top and 0.89 eV below the conduction-band bottom.", "At a charge of 0, it has 6 O at 1.83 to 1.88 Å, where W had 6 O at 1.93 Å. At a charge of −1, with one unpaired electron and 90% of the atoms' spin on one Cr, it has 6 O at 1.85 to 1.94 Å, where W had 6 O at 1.93 Å. At a charge of +2, it has 6 O at 1.69 to 2.13 Å, where W had 6 O at 1.93 Å, and lies 0.4 Å off the site, and one O atom has moved 0.8 Å off its site, and two O have formed a bond of 1.49 Å. At a charge of −2, with two unpaired electrons and 94% of the atoms' spin on one Cr, it has 6 O at 1.90 to 2.00 Å, where W had 6 O at 1.93 Å. At a charge of −3, with three unpaired electrons and 97% of the atoms' spin on one Cr, it has 6 O at 1.99 to 2.03 Å, where W had 6 O at 1.93 Å.", "Formation energy, not settled: 1.24 eV with the Fermi level in mid-gap (−1.04 eV at the valence-band top and −3.92 eV at the conduction-band bottom), under the conditions of growth that favour the defect most, with chemical potentials, counted from the elements at 0 K, of −5.44 eV for Cr and −7.98 eV for W, in equilibrium with solid CaO from the Materials Project and solid CaCrO₄ from the Materials Project. Where the energy is below zero, the defect would form until it had moved the Fermi level.", "At a charge of 0 the defect can capture an electron from the conduction-band bottom, which frees 2.63 eV. Its luminescence isn't settled, since its levels aren't, so these numbers are only for information. The atoms then move, by 1.8 amu^½ Å in mass-weighted distance, and give 0.82 eV to phonons, so the emission peaks at 1.82 eV. Of that relaxation, 0.38 eV is the correction for the cell's size, mostly for the ions' polarisation beyond it. The motion and its forces are only those within the cell. By the forces that set off that motion, the phonons' mean energy is 69 meV, and so the Huang–Rhys factor is 12. That makes the band 0.56 eV wide at half its height in the cold, and 0.60 eV at 300 K. The two states' parabolas cross 1.0 eV up, which is the classical barrier to capture without light. Any error in HSE06's gap passes into these energies.", "At a charge of −2 at least one starting structure didn't settle, or rearranged the whole cell, and is left out. Where Cr has a partly filled d or f shell, its levels are less sure, since r²SCAN misplaces such a shell.", "The remaining notes are on the crystal's structure and ground state.", "The crystal lies 8 meV per atom above another structure of this formula, one from the Materials Project in space group R-3."]}, "run_times": {"this_property": ["Our DFT code, r²SCAN single point (20 atoms, 36 k-points): 11 s on 4 vCPUs (Intel Xeon Platinum 8488C).", "Our DFT code, HSE06 single point with band energies (20 atoms, 24 k-points, bands at 6 k-points): 92 s on 16 vCPUs (Intel Xeon).", "Our DFT code, r²SCAN single point with band energies (20 atoms, 72 k-points, bands at 4 k-points): 17 s on 4 vCPUs (Intel Xeon).", "Our DFT code, r²SCAN DFPT Γ-point phonons, permittivity and Born charges with their ground state (20 atoms, 36 k-points, further k-points of its own for the field's response): 55 s on 16 vCPUs (AMD EPYC).", "pydefect, finite-size charge corrections, 55 runs: 2 to 6 s each on 4 vCPUs, summing to 2.0 min.", "Its runs, timed or not, include those on the perfect crystal, and any on an element, but not those behind its hull of competing phases."]}}